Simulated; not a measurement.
{"step": "Si2H6* → 2 SiH3*", "covered_by": "Cl*, 6 in the cell, or 5.3 a nm²", "face": "Mo(110)", "about": "Part of a network of reactions for the thermal atomic layer deposition of Mo on itself. The slab was cut from the crystal at rev-vdW-DF2's lattice (a = 3.149 Å), and is 6.7 Å thick, with its lowest 50% of atoms held. In rev-vdW-DF2's tests of this slab with Cl, CO and an adatom, a finer k-mesh than the energies' moved an energy of adsorption by up to 0.03 eV (1.5%), a wider cell (where the site was the same) by 0.02 eV (0.8%), and more held layers by 0.02 eV (0.9%), where the percentages are of those energies' mean size. ", "method": "Plane-wave PAW DFT in our DFT code. rev-vdW-DF2 made the structures and vibrations, from starts that learned potentials proposed, and r²SCAN+rVV10, optB88-vdW and RPBE are single points on those structures. optB88-vdW is close kin to rev-vdW-DF2, so their agreement shows little. RPBE has no dispersion, so it binds large fragments too weakly, to the slab and to each other. A star marks what is adsorbed. Energies are electronic, with no zero-point energy unless they say so. PET-MAD ran with D3 dispersion. The slab is Mo64, with its lowest 32 atoms held, in a cell of 1.12 nm² by 22.5 Å, with a dipole correction. Its k-mesh is 2×2 shifted for structures and 3×3 for energies, which are extrapolated from a Gaussian smearing of 0.2 eV. Each energy had a search for lower electronic states. rev-vdW-DF2's also tested for a magnet, and the other methods have spin only where it found one. In a bond or a structure the slab's atoms are marked (s) and the layer's (l), and z is from the slab's highest atom under the layer alone. Atoms count as bonded within 1.22 times the sum of their covalent radii plus 0.1 Å, and hollows of different stacking aren't told apart. Wavenumbers are with the slab held still, so by the reduced mass the stretch of a bond to one of its atoms is too low, by up to about half where that atom is much the lighter. The layer is held still too, so the stretch of a heavy atom's bond to one of its light atoms can be several times too low. The layer's copies are spectators, and whatever the equation names is added to them. Every structure has that same count, which stay whole on the slab but are arranged anew, and its energy is taken against the layer alone, as its own search arranged it, which needn't be the lowest way. What is added can squeeze the spectators into the rest of a small cell, which can cost more than on a wide face at this coverage. Only a metal atom that is added, bare or in a complex, may bond to spectators, and not if one of its ligands is their like. Any other bond to one counts as another species, and so as another step. Whether such a layer would form, or last at a process's temperature, isn't tested here. Each reactant and product is at its lowest found, in a cell of its own with the whole layer. But Si2H6* was sought by landing the free molecule, so a lower form may lie behind a barrier. A path may pass through such a form, and the values still count from the given one.", "the_layer_alone_in_rev-vdW-DF2": {"copies_by_their_bonds": {"Cl to 3 Mo": 6}}, "search": "The learned potential PET-MAD began 18 scans and 40 guesses with the bonds half made, tried tops in 32 further arrangements of the spectators, and refined the lowest. DFT tried 2 of its lowest paths, and a lower one may exist. Moves between sites, of the spectators too, are taken to be faster than the step.", "known_errors": ["Against 15 barriers of small molecules on Ru, Rh, Ir and NiAl, derived from measurements (three are those of functionals that match molecular beams, one of them RPBE), the mean absolute error was 0.41 eV (46% of the mean size) in rev-vdW-DF2, 0.50 (55%) in r²SCAN+rVV10, 0.35 (39%) in optB88-vdW and 0.16 (18%) in RPBE. On average rev-vdW-DF2 put the 7 from the gas 0.56 eV (77%) too low, the 5 splittings on the surface 0.29 eV (31%) too low and the 3 recombinations 0.28 eV (22%) too high. In rev-vdW-DF2, 29 differences between them of over 0.2 eV (0.87 on average) were 58% off, and 86% had the right sign. So rev-vdW-DF2 missed our pass mark (0.2 eV and 25%, with differences under 50% off and 85% right in sign). RPBE met it. Trends between faces are barely tested. No measured case had a halogen, a precursor or a large ligand, or was on Mo or a silicide.", "That check is of clean faces. Among spectators only two values were checked, water's binding among O on Ru and CO's barrier to burning among O on Rh (with 0.44 of a layer, against the measured 0.5), and the mean absolute error was 0.18 eV (20% of the mean size) in rev-vdW-DF2, 0.33 (37%) in r²SCAN+rVV10, 0.18 (21%) in optB88-vdW and 0.27 (30%) in RPBE. These are too few for a pass.", "A lower arrangement may exist. A fragment that is no step's reactant has seldom had such a start.", "Of 161 random states and tops on covered faces, a search twice as long from another seed found one lower by over 0.1 eV for 29 (18%), by 1.12 eV at most, and only a higher one for 25. It found one for 1 of the 2 that had none.", "In 14 random cases with no spin in the narrower cells, VASP's r²SCAN+rVV10 gave the saddles' heights over their two ends within 0.008 eV of this program's on average (1.0% of their mean size), and 0.04 eV at worst."], "outcome": "The top is a saddle that was converged on DFT's forces, with a negative curvature along its mode. DFT relaxations from its two sides gave the structures before and after it. Those could stop at 0.05 eV/Å, so either may be a shelf and no true minimum.", "top_above_the_reactants_eV": {"covered": {"rev-vdW-DF2": 0.46, "r²SCAN+rVV10": 0.53, "optB88-vdW": 0.42, "RPBE": 0.45, "range": "0.11 eV, 24% of their mean size (0.11 eV without RPBE)"}}, "top_above_the_free_molecule_eV": {"covered": {"rev-vdW-DF2": -2.21, "r²SCAN+rVV10": -2.54, "optB88-vdW": -1.95, "RPBE": -0.8, "range": "1.74 eV, 93% of their mean size (0.59 eV without RPBE)", "signs": "agree"}}, "top_above_the_products_eV": {"covered": {"rev-vdW-DF2": 1.08, "r²SCAN+rVV10": 1.29, "optB88-vdW": 0.94, "RPBE": 1.18, "range": "0.35 eV, 31% of their mean size (0.35 eV without RPBE)"}}, "reaction_energy_eV": {"covered": {"rev-vdW-DF2": -0.62, "r²SCAN+rVV10": -0.76, "optB88-vdW": -0.51, "RPBE": -0.73, "range": "0.25 eV, 38% of their mean size (0.25 eV without RPBE)", "signs": "agree"}}, "entrance": "PET-MAD pressed the molecule through the layer onto the slab and lifted it off in several ways, and DFT relaxed only the highest point of the lowest one or two, with the height of its centre held and springs that keep its bonds from stretching far, which can raise it. A point whose layer then moved by over 0.8 Å is passed over, so the easiest way in may be lower. It lay 4.0 Å from the slab, and at -0.22 eV against the free molecule in rev-vdW-DF2. So no clear barrier over the gas was seen, but the potential may hide one further in.", "rates": {"about": "By transition-state theory, at kT/h over the highest in free energy of the top and the two sides, with no tunnelling, diffusion or count of equivalent paths. Where two fragments meet, a constant is per site, and is to be multiplied by both coverages. The adsorbate's atoms vibrate harmonically on a rigid slab, with imaginary modes and those under 50 cm⁻¹ raised to that, which understates the entropy of what is loosely bound. They leave out the layer's own vibrations and the entropy of its arrangements.", "°C": [200, 300, 400], "forward": {"rev-vdW-DF2_zero_point_change_to_the_top_eV": -0.03, "rev-vdW-DF2_prefactor_over_the_top_at_300_°C_per_s": "6.6e+12", "log10_rate_constant_per_s": {"rev-vdW-DF2": [8.2, 9.0, 9.6], "r²SCAN+rVV10": [7.4, 8.4, 9.1], "optB88-vdW": [8.6, 9.4, 9.9], "RPBE": [8.3, 9.1, 9.7], "range": [1.2, 1.0, 0.8], "range_without_RPBE": [1.2, 1.0, 0.8]}}, "backward": {"rev-vdW-DF2_zero_point_change_to_the_top_eV": 0.1, "rev-vdW-DF2_prefactor_over_the_top_at_300_°C_per_s": "1.1e+12", "log10_rate_constant_per_s": {"rev-vdW-DF2": [-0.5, 1.7, 3.2], "r²SCAN+rVV10": [-2.7, -0.2, 1.6], "optB88-vdW": [1.0, 2.9, 4.2], "RPBE": [-1.6, 0.8, 2.4], "range": [3.7, 3.1, 2.6], "range_without_RPBE": [3.7, 3.1, 2.6]}}, "from_the_gas": {"about": "Of an ideal gas that is trapped at every collision, and then either leaves or takes this step, on 15 sites a nm². It assumes a free way to where the path begins, which may be a ready hole in the layer, so the real chance may be orders of magnitude lower.", "collisions_per_site_and_s_at_10_Pa": [10000.0, 9300.0, 8600.0], "log10_chance_per_collision_if_the_way_in_is_free": {"rev-vdW-DF2": [0.0, 0.0, 0.0], "r²SCAN+rVV10": [0.0, 0.0, 0.0], "optB88-vdW": [0.0, 0.0, 0.0], "RPBE": [0.0, 0.0, -0.1], "range": [0.0, 0.0, 0.1], "range_without_RPBE": [0.0, 0.0, 0.0]}}}, "in_rev-vdW-DF2": {"apart": {"Si2H6*": "Si to 3 Mo; H to 1 Mo (×3); Si to 2 Mo", "SiH3*": "Si to 4 Mo; H to 1 Mo (×2)"}, "along_the_path": {"before": {"eV_against_the_top_on_the_structures_mesh": -0.44, "parting_Si1–Si5_Å": 2.88, "bonded": "Si to 3 Mo; H to 1 Mo (×3); Si to 2 Mo"}, "top": {"eV_against_the_top_on_the_structures_mesh": 0.0, "parting_Si1–Si5_Å": 3.65, "bonded": "Si to 3 Mo (×2); H to 1 Mo (×3)"}, "after": {"eV_against_the_top_on_the_structures_mesh": -0.12, "parting_Si1–Si5_Å": 4.15, "bonded": "Si to 4 Mo; H to 1 Mo (×3); Si to 2 Mo"}}, "at_the_top": {"bonds_to_the_slab_Å": {"Si1–Mo(s)": [2.5, 2.53, 2.57], "H3–Mo(s)": [1.85], "H4–Mo(s)": [1.85], "Si5–Mo(s)": [2.52, 2.77, 2.97], "H7–Mo(s)": [1.93]}, "own_bonds_Å": {"Si1–H2": 1.5, "Si1–H3": 1.69, "Si1–H4": 1.72, "Si5–H6": 1.5, "Si5–H7": 1.61, "Si5–H8": 1.5}, "bader_charge_e": -0.67, "bader_charges_e": {"Si1": 1.22, "H2": -0.61, "H3": -0.54, "H4": -0.51, "Si5": 1.61, "H6": -0.64, "H7": -0.58, "H8": -0.63}, "work_function_eV": {"the_layer_alone": 4.61, "with_it": 4.66}, "wavenumbers_cm-1": "138i 146 181 203 282 330 345 399 416 547 568 570 604 685 936 1077 1158 1191 1431 1470 1576 2066 2115 2126", "to_the_nearest_spectators_Å": ["H7–Cl(l) 2.77", "Si5–Cl(l) 3.17", "H3–Cl(l) 3.31"], "structure_Å": "Si1 0.00 0.00 1.78; H2 0.16 0.00 3.27; H3 -0.78 -1.50 1.71; H4 -1.47 0.89 1.76; Si5 3.15 1.80 2.11; H6 2.28 1.15 3.14; H7 4.28 0.71 1.78; H8 3.93 2.81 2.92; Mo(s) -1.41 1.05 -0.09; Mo(s) -0.49 -1.60 -0.11; Mo(s) 1.31 1.02 -0.08; Mo(s) 4.04 0.99 -0.11; Mo(s) 3.14 3.55 -0.04; Cl(l) 6.59 -0.82 1.85; Cl(l) 1.75 4.63 1.87; Cl(l) -1.42 -4.74 1.88"}}, "doubts": ["Some of these results are doubtful; see the notes after them."], "notes_on_the_results": {"doubts": ["On PET-MAD 39 of 56 starts of Si2H6* broke up, so it may split where it reaches the slab, as most of those starts put it in a ready hole in the layer. Its state is only the lowest that stayed whole."]}, "run_times": ["a search for a fragment's layers with the learned potential PET-MAD (80 atoms): 1,005 s on 16 vCPUs (AMD EPYC).", "anneals by molecular dynamics, and relaxations with a learned potential, and not DFT (70 atoms): 75 s on one shared H100.", "relaxations with a learned potential, and not DFT (70 atoms): 1 s on one shared H100.", "rev-vdW-DF2 relaxation of a slab in our DFT code, 5 runs (70 atoms): 36 to 144 s each on 16 vCPUs (AMD EPYC).", "rev-vdW-DF2 single point on a slab in our DFT code, with a search for lower electronic states, 3 runs (70 to 78 atoms): 20 to 297 s each on 16 vCPUs (AMD EPYC).", "a search for a fragment's poses with the learned potential PET-MAD (72 atoms): 119 s on 16 vCPUs (AMD EPYC).", "a search for a fragment's poses among spectators with the learned potential PET-MAD (78 atoms): 424 s on 16 vCPUs (AMD EPYC).", "a search for a step's saddles with the learned potential PET-MAD (78 atoms): 748 s on 16 vCPUs (AMD EPYC).", "rev-vdW-DF2 search for a saddle and its ends in our DFT code, with the learned potential PET-MAD choosing the steps, 3 runs (78 atoms): 179 to 810 s each on 16 vCPUs (AMD EPYC).", "r²SCAN+rVV10 single point on a slab in our DFT code, with a search for lower electronic states, 2 runs (70 to 78 atoms): 107 to 190 s each on 16 vCPUs (AMD EPYC).", "optB88-vdW single point on a slab in our DFT code, with a search for lower electronic states, 2 runs (70 to 78 atoms): 40 to 72 s each on 16 vCPUs (AMD EPYC).", "RPBE single point on a slab in our DFT code, with a search for lower electronic states, 2 runs (70 to 78 atoms): 29 to 43 s each on 16 vCPUs (AMD EPYC).", "rev-vdW-DF2 force constants of an adsorbate by finite differences in our DFT code, 2 runs (78 atoms): 320 to 422 s each on 16 vCPUs (AMD EPYC)."]}